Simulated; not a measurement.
{"formula": "Mg2AuBi", "space_group": "P4/mmm", "property": "optical response and colour of a metal", "method": {"name": "r²SCAN", "program": "dft", "known_error": "In our tests on 21 metals, its reflectance near 633 nm missed the measured one by 4 percentage points in the median, but by 19 to 28 in copper, TiN and AuAl₂, and in an earlier test by 38 in VN."}, "notes": ["The spectrum is that of independent particles, without local fields or spin–orbit coupling. The free electrons' damping isn't calculated, but taken as 0.1 eV. The transitions between bands are smeared by 0.1 eV, and their lifetimes, which would smooth peaks and dips, are left out.", "A reflectance is a flat surface's at normal incidence, and the colour is that of its mirror reflection in daylight. They and ε are means over polarisations. The film is free-standing and has that mean ε, and the sunlight is AM1.5G. The sphere is far smaller than the wavelength, and a value for a range is a mean over photon energy. The dip is the lowest clear local minimum from 390 to 750 nm, and its place is only rough.", "r²SCAN puts the filled d bands of Au too high, so any transitions from them begin too low, in a true metal by some tenths of an eV.", "The lowest plasmon is taken as the first energy at which ε₁ rises through zero with an ε₂ under 2, or under 5 if that zero is sharp. The strongest peak of energy loss can lie far higher. Over 8 eV ε₁ often grazes zero, so the plasmon can be many eV wide, and another zero could have counted. Its energy hasn't been tested against measurement."], "structure": {"cell": {"a": 3.372, "c": 7.761}, "sites": [["Mg", "2g", 0, 0, 0.1963], ["Au", "1c", 0.5, 0.5, 0], ["Bi", "1d", 0.5, 0.5, 0.5]], "relaxed_in": "r²SCAN", "starting_structure": "a calculated one from the Alexandria database"}, "values": {"unscreened_plasma_energy_of_free_electrons_eV": 8.15, "least_unscreened_plasma_energy_over_polarisations_eV": 7.1, "polarisation_of_plasmon_and_onset": "across c", "lowest_plasmon_eV": 12.18, "interband_onset_eV": null, "reflectance_percent": {"450 nm": 64, "550 nm": 79, "633 nm": 84, "650 nm": 85}, "permittivity_at_633_nm": {"ε1": -21, "ε2": 11}, "dip_in_reflectance": {"wavelength_nm": 440, "reflectance_percent": 63}, "interband_ε2": {"0.5 eV": 38, "0.75 eV": 62, "1 eV": 40, "1.25 eV": 21, "1.5 eV": 17, "2 eV": 9.8, "3 eV": 9.8, "5 eV": 3.5}, "plasmonic_quality_−ε1/ε2_at_633_nm": 1.9, "colour_CIELAB": {"L*": 91, "a*": 1, "b*": 11, "C*": 11}, "sunlight_absorbed_by_an_opaque_piece_percent": 19, "daylight_through_a_10_nm_film_percent": 31, "width_of_hyperbolic_range_eV": 0.0, "absorption_of_a_small_sphere_in_water_um2_per_um3": {"400 to 700 nm": 16, "700 to 1350 nm": 1.9}, "mean_interband_ε2_from_800_to_2500_nm": 37}, "ground_state": {"method": "r²SCAN", "program": "dft", "energy_above_hull_meV_per_atom": 97, "magnetic_order": "none"}, "notes_on_the_results": {"notes": ["The free electrons' plasma energy is 8.15 eV (8.6 across c and 7.1 along c). The plasmon is given for light polarised across c, where the crystal conducts best. With the transitions between bands, the lowest plasmon lies at 12.18 eV, where that polarisation's ε₁ rises through zero and ε₂, with the free electrons' part, is 0.75. By axis, the lowest plasmons are: none under 8 eV across c and 5.44 eV along c.", "Up to 8 eV, the mean ε₂ of the transitions between bands has a local peak of 62 at 0.8 eV. For light polarised across c, the ε₂ of the transitions between bands is already over 1 at 0.3 eV, the lowest energy that is looked at, so no onset is given. A clear window, in which it stays under 1 just above the plasmon, is looked for only where the plasmon lies under 5 eV.", "At 633 nm, by axis, ε is −23 + 5.6i across c and −16 + 22i along c. Depending on the polarisation, it reflects 91% across c and 71% along c, a contrast of 20 points.", "Between 0.5 and 5 eV, a small sphere of it in water absorbs with its most prominent peak at 4.96 eV, where its cross-section for each volume is 160 μm² per μm³ and ε is −3.1 + 2.0i for the polarisation that absorbs most. The sphere's plasmon needs ε₁ near −3.5 and a small ε₂.", "From 5.45 eV to 5.66 eV, ε₁ is negative for one polarisation and positive for another. But to count as hyperbolic it has to be larger in size than ε₂ in both, and no such range is 0.05 eV wide. Within that stretch it comes nearest at 5.56 eV, where ε is −3.9 + 3.2i across c and 0.55 + 3.9i along c."]}, "run_times": {"this_property": ["r²SCAN single point with independent-particle optics (4 atoms, 648 k-points, 324-point k-mesh for the optics, 55 bands, k·p interpolation between the k-points): 35 s on 4 vCPUs (AMD EPYC)."]}}